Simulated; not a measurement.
{"series": "A molecule breaks one of its bonds on a bare surface (the surface: bare Mo(110))", "what_changes": "the etchant", "about": "These values are gathered from the members' own records, and the series may have further members that aren't given here. A pair of members is compared in the methods that have both. The methods disagree on it if two put it in opposite orders, each by more than any stated margin, and it's otherwise too close to tell if one is within that margin. Signs are counted likewise. A percentage is null where the mean size is within the margin. Agreement between methods doesn't show that they're right.", "quantities": [{"quantity": "the barrier from the lowest earlier minimum on the surface to the saddle, in eV", "methods_and_checks": ["Plane-wave PAW DFT on slabs in the DFT code, with no zero-point terms. A learned potential proposed the structures, r²SCAN+rVV10 converged them, and any other method is a single point on those. This sort of step hasn't been checked against measurements. Where 17 saddles from the same search were set against experiments, mostly for small molecules on silicon and metals, r²SCAN+rVV10's energy from the gas was off by 0.38 eV on average (70% of their mean size), and too low in 16. In a related check of 14 measured bonds of H, O, Cl and I atoms to metals, r²SCAN+rVV10 overbound by a mean 12% (28% in the four with a halogen), where RPBE erred by 5%. RPBE has no dispersion term, so can put a state that dispersion binds, as it does a large adsorbed molecule, far too high. The methods' agreement is therefore also counted without it."], "members": [{"member": "CCl₄", "note": "A path with no barrier was found."}, {"member": "CF₄", "r²SCAN+rVV10": 1.17, "rev-vdW-DF2": 1.04, "RPBE": 1.27}, {"member": "CHF₃", "r²SCAN+rVV10": 0.96, "rev-vdW-DF2": 0.86, "RPBE": 1.03}, {"member": "CH₃Cl", "note": "Its own record lists a doubt.", "r²SCAN+rVV10": 0.23, "rev-vdW-DF2": 0.19, "RPBE": 0.16}, {"member": "CH₃F", "note": "Its own record lists a doubt.", "r²SCAN+rVV10": 0.86, "rev-vdW-DF2": 0.76, "RPBE": 1.01}, {"member": "ClF₃", "note": "A path with no barrier was found."}, {"member": "Cl₂", "note": "A path with no barrier was found."}, {"member": "HBr", "note": "A path with no barrier was found."}, {"member": "HCl", "note": "A path with no barrier was found."}, {"member": "HF", "r²SCAN+rVV10": 0.12, "rev-vdW-DF2": 0.1, "RPBE": 0.16}, {"member": "NF₃", "note": "Its path leads to F (on 3 Mo) + NF₂ (on 1 Mo), in a form 4.78 eV above the lowest product found in r²SCAN+rVV10 (one with other fragments). The barrier to that one wasn't calculated.", "r²SCAN+rVV10": 0.04, "rev-vdW-DF2": -0.03, "RPBE": -0.01}, {"member": "SF₆", "note": "Its own record lists a doubt.", "r²SCAN+rVV10": 0.08, "rev-vdW-DF2": -0.04, "RPBE": 0.2}, {"member": "XeF₂", "note": "A path with no barrier was found."}], "agreement": {"margin": 0.03, "all methods but RPBE": {"on_each_member's_sign": {"agree": 5, "disagree": 1, "too_close_to_tell": 1}, "on_each_pair's_order": {"agree": 20, "disagree": 0, "too_close_to_tell": 1}}, "all methods": {"on_each_member's_sign": {"agree": 5, "disagree": 1, "too_close_to_tell": 1}, "on_each_pair's_order": {"agree": 16, "disagree": 2, "too_close_to_tell": 3}}, "rev-vdW-DF2 against r²SCAN+rVV10": {"on_each_member's_sign": {"agree": 5, "disagree": 1, "too_close_to_tell": 1}, "on_each_pair's_order": {"agree": 20, "disagree": 0, "too_close_to_tell": 1}, "mean_difference": -0.0829, "mean_absolute_difference_as_percent_of_the_mean_size": 16.8, "mean_absolute_difference_in_changes_between_members_as_percent_of_their_mean_size": 8.8}, "RPBE against r²SCAN+rVV10": {"on_each_member's_sign": {"agree": 6, "disagree": 0, "too_close_to_tell": 1}, "on_each_pair's_order": {"agree": 17, "disagree": 2, "too_close_to_tell": 2}, "mean_difference": 0.0514, "mean_absolute_difference_as_percent_of_the_mean_size": 17.3, "mean_absolute_difference_in_changes_between_members_as_percent_of_their_mean_size": 18.0}}}, {"quantity": "the largest rise on the whole way from the reactants to the products, any desorption included, in eV", "methods_and_checks": ["Plane-wave PAW DFT on slabs in the DFT code, with no zero-point terms. A learned potential proposed the structures, r²SCAN+rVV10 converged them, and any other method is a single point on those. This sort of step hasn't been checked against measurements. Where 17 saddles from the same search were set against experiments, mostly for small molecules on silicon and metals, r²SCAN+rVV10's energy from the gas was off by 0.38 eV on average (70% of their mean size), and too low in 16. In a related check of 14 measured bonds of H, O, Cl and I atoms to metals, r²SCAN+rVV10 overbound by a mean 12% (28% in the four with a halogen), where RPBE erred by 5%. RPBE has no dispersion term, so can put a state that dispersion binds, as it does a large adsorbed molecule, far too high. The methods' agreement is therefore also counted without it."], "members": [{"member": "CCl₄", "note": "No saddle was found. Its own record lists a doubt.", "r²SCAN+rVV10": 0.0}, {"member": "CF₄", "r²SCAN+rVV10": 1.17, "rev-vdW-DF2": 1.04, "RPBE": 1.43}, {"member": "CHF₃", "r²SCAN+rVV10": 0.96, "rev-vdW-DF2": 0.86, "RPBE": 1.26}, {"member": "CH₃Cl", "note": "Its own record lists a doubt.", "r²SCAN+rVV10": 0.23, "rev-vdW-DF2": 0.19, "RPBE": 0.16}, {"member": "CH₃F", "note": "Its own record lists a doubt.", "r²SCAN+rVV10": 0.86, "rev-vdW-DF2": 0.76, "RPBE": 1.11}, {"member": "ClF₃", "note": "No saddle was found. Its own record lists a doubt. Its path starts with one bond already parted, for which no saddle was located.", "r²SCAN+rVV10": 0.0}, {"member": "Cl₂", "note": "No saddle was found.", "r²SCAN+rVV10": 0.0}, {"member": "HBr", "note": "No saddle was found.", "r²SCAN+rVV10": 0.0}, {"member": "HCl", "note": "No saddle was found.", "r²SCAN+rVV10": 0.0}, {"member": "HF", "r²SCAN+rVV10": 0.12, "rev-vdW-DF2": 0.1, "RPBE": 0.16}, {"member": "NF₃", "note": "Its path leads to F (on 3 Mo) + NF₂ (on 1 Mo), in a form 4.78 eV above the lowest product found in r²SCAN+rVV10 (one with other fragments). The barrier to that one wasn't calculated.", "r²SCAN+rVV10": 0.04, "rev-vdW-DF2": 0.0, "RPBE": 0.19}, {"member": "SF₆", "note": "Its own record lists a doubt.", "r²SCAN+rVV10": 0.08, "rev-vdW-DF2": 0.0, "RPBE": 0.38}, {"member": "XeF₂", "note": "No saddle was found.", "r²SCAN+rVV10": 0.0}], "agreement": {"margin": 0.03, "all methods but RPBE": {"on_each_member's_sign": {"agree": 5, "disagree": 0, "too_close_to_tell": 2}, "on_each_pair's_order": {"agree": 20, "disagree": 0, "too_close_to_tell": 1}}, "all methods": {"on_each_member's_sign": {"agree": 5, "disagree": 0, "too_close_to_tell": 2}, "on_each_pair's_order": {"agree": 15, "disagree": 2, "too_close_to_tell": 4}}, "rev-vdW-DF2 against r²SCAN+rVV10": {"on_each_member's_sign": {"agree": 5, "disagree": 0, "too_close_to_tell": 2}, "on_each_pair's_order": {"agree": 20, "disagree": 0, "too_close_to_tell": 1}, "mean_difference": -0.0729, "mean_absolute_difference_as_percent_of_the_mean_size": 14.7, "mean_absolute_difference_in_changes_between_members_as_percent_of_their_mean_size": 8.7}, "RPBE against r²SCAN+rVV10": {"on_each_member's_sign": {"agree": 7, "disagree": 0}, "on_each_pair's_order": {"agree": 16, "disagree": 2, "too_close_to_tell": 3}, "mean_difference": 0.176, "mean_absolute_difference_as_percent_of_the_mean_size": 39.6, "mean_absolute_difference_in_changes_between_members_as_percent_of_their_mean_size": 29.5}}}, {"quantity": "the saddle's energy from the gas, in eV", "methods_and_checks": ["Plane-wave PAW DFT on slabs in the DFT code, with no zero-point terms. A learned potential proposed the structures, r²SCAN+rVV10 converged them, and any other method is a single point on those. This sort of step hasn't been checked against measurements. Where 17 saddles from the same search were set against experiments, mostly for small molecules on silicon and metals, r²SCAN+rVV10's energy from the gas was off by 0.38 eV on average (70% of their mean size), and too low in 16. In a related check of 14 measured bonds of H, O, Cl and I atoms to metals, r²SCAN+rVV10 overbound by a mean 12% (28% in the four with a halogen), where RPBE erred by 5%. RPBE has no dispersion term, so can put a state that dispersion binds, as it does a large adsorbed molecule, far too high. The methods' agreement is therefore also counted without it."], "members": [{"member": "CCl₄", "note": "A path with no barrier was found."}, {"member": "CF₄", "r²SCAN+rVV10": 0.96, "rev-vdW-DF2": 0.91, "RPBE": 1.43}, {"member": "CHF₃", "r²SCAN+rVV10": 0.7, "rev-vdW-DF2": 0.72, "RPBE": 1.26}, {"member": "CH₃Cl", "note": "Its own record lists a doubt.", "r²SCAN+rVV10": -0.59, "rev-vdW-DF2": -0.52, "RPBE": 0.15}, {"member": "CH₃F", "note": "Its own record lists a doubt.", "r²SCAN+rVV10": 0.41, "rev-vdW-DF2": 0.43, "RPBE": 1.11}, {"member": "ClF₃", "note": "A path with no barrier was found."}, {"member": "Cl₂", "note": "A path with no barrier was found."}, {"member": "HBr", "note": "A path with no barrier was found."}, {"member": "HCl", "note": "A path with no barrier was found."}, {"member": "HF", "r²SCAN+rVV10": -0.29, "rev-vdW-DF2": -0.21, "RPBE": 0.13}, {"member": "NF₃", "note": "Its path leads to F (on 3 Mo) + NF₂ (on 1 Mo), in a form 4.78 eV above the lowest product found in r²SCAN+rVV10 (one with other fragments). The barrier to that one wasn't calculated.", "r²SCAN+rVV10": -0.46, "rev-vdW-DF2": -0.43, "RPBE": 0.18}, {"member": "SF₆", "note": "Its own record lists a doubt.", "r²SCAN+rVV10": -0.2, "rev-vdW-DF2": -0.23, "RPBE": 0.38}, {"member": "XeF₂", "note": "A path with no barrier was found."}], "agreement": {"margin": 0.03, "all methods but RPBE": {"on_each_member's_sign": {"agree": 7, "disagree": 0}, "on_each_pair's_order": {"agree": 20, "disagree": 0, "too_close_to_tell": 1}}, "all methods": {"on_each_member's_sign": {"agree": 3, "disagree": 4}, "on_each_pair's_order": {"agree": 17, "disagree": 1, "too_close_to_tell": 3}}, "rev-vdW-DF2 against r²SCAN+rVV10": {"on_each_member's_sign": {"agree": 7, "disagree": 0}, "on_each_pair's_order": {"agree": 20, "disagree": 0, "too_close_to_tell": 1}, "mean_difference": 0.02, "mean_absolute_difference_as_percent_of_the_mean_size": 8.3, "mean_absolute_difference_in_changes_between_members_as_percent_of_their_mean_size": 7.8}, "RPBE against r²SCAN+rVV10": {"on_each_member's_sign": {"agree": 3, "disagree": 4}, "on_each_pair's_order": {"agree": 18, "disagree": 1, "too_close_to_tell": 2}, "mean_difference": 0.587, "mean_absolute_difference_as_percent_of_the_mean_size": 113.9, "mean_absolute_difference_in_changes_between_members_as_percent_of_their_mean_size": 19.6}}}, {"quantity": "the reaction energy, in eV"}, {"quantity": "the adsorption energy, in eV", "methods_and_checks": ["Plane-wave PAW DFT on slabs in the DFT code, with no zero-point terms. A learned potential proposed the structures, r²SCAN+rVV10 converged them, and any other method is a single point on those. This sort of step hasn't been checked against measurements. Where 17 saddles from the same search were set against experiments, mostly for small molecules on silicon and metals, r²SCAN+rVV10's energy from the gas was off by 0.38 eV on average (70% of their mean size), and too low in 16. In a related check of 14 measured bonds of H, O, Cl and I atoms to metals, r²SCAN+rVV10 overbound by a mean 12% (28% in the four with a halogen), where RPBE erred by 5%. RPBE has no dispersion term, so can put a state that dispersion binds, as it does a large adsorbed molecule, far too high. The methods' agreement is therefore also counted without it."], "members": [{"member": "CF₄", "r²SCAN+rVV10": -0.21, "rev-vdW-DF2": -0.12, "RPBE": 0.16}, {"member": "CHF₃", "r²SCAN+rVV10": -0.26, "rev-vdW-DF2": -0.15, "RPBE": 0.23}, {"member": "CH₃Cl", "note": "Its own record lists a doubt.", "r²SCAN+rVV10": -0.82, "rev-vdW-DF2": -0.71, "RPBE": -0.01}, {"member": "CH₃F", "note": "Its own record lists a doubt.", "r²SCAN+rVV10": -0.46, "rev-vdW-DF2": -0.33, "RPBE": 0.1}, {"member": "HCl", "r²SCAN+rVV10": -0.43, "rev-vdW-DF2": -0.36, "RPBE": 0.06}, {"member": "HF", "r²SCAN+rVV10": -0.41, "rev-vdW-DF2": -0.31, "RPBE": -0.03}, {"member": "NF₃", "r²SCAN+rVV10": -0.5, "rev-vdW-DF2": -0.4, "RPBE": 0.19}, {"member": "SF₆", "note": "Its own record lists a doubt.", "r²SCAN+rVV10": -0.27, "rev-vdW-DF2": -0.19, "RPBE": 0.17}], "agreement": {"margin": 0.03, "all methods but RPBE": {"on_each_member's_sign": {"agree": 8, "disagree": 0}, "on_each_pair's_order": {"agree": 23, "disagree": 0, "too_close_to_tell": 5}}, "all methods": {"on_each_member's_sign": {"agree": 0, "disagree": 6, "too_close_to_tell": 2}, "on_each_pair's_order": {"agree": 16, "disagree": 6, "too_close_to_tell": 6}}, "rev-vdW-DF2 against r²SCAN+rVV10": {"on_each_member's_sign": {"agree": 8, "disagree": 0}, "on_each_pair's_order": {"agree": 23, "disagree": 0, "too_close_to_tell": 5}, "mean_difference": 0.0988, "mean_absolute_difference_as_percent_of_the_mean_size": 23.5, "mean_absolute_difference_in_changes_between_members_as_percent_of_their_mean_size": 10.4}, "RPBE against r²SCAN+rVV10": {"on_each_member's_sign": {"agree": 0, "disagree": 6, "too_close_to_tell": 2}, "on_each_pair's_order": {"agree": 16, "disagree": 5, "too_close_to_tell": 7}, "mean_difference": 0.529, "mean_absolute_difference_as_percent_of_the_mean_size": 125.9, "mean_absolute_difference_in_changes_between_members_as_percent_of_their_mean_size": 82.3}}}]}